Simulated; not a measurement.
{"formula": "K2AgAl3F12", "space_group": "R-3m", "property": "refractive index and optical absorption", "method": {"name": "r²SCAN by independent particles, moved to HSE06's gap, without excitons, local fields, phonons or spin–orbit coupling", "program": "dft", "known_error": "In our tests on 54 crystals with direct gaps over 1.2 eV, it missed the refractive index measured below the gap by 3% on average, while Abbe numbers were about a quarter too high, and absorption near the edge was often only half the measured."}, "notes": ["The onsets rest on HSE06's gap, which is too narrow in such halides, and leave out excitons, which lower a real edge and so take back part of that error. In our tests on five, that gap lay from 1.5 eV under the measured edge of absorption to 0.3 above it.", "The remaining notes are on the crystal's structure and ground state.", "r²SCAN puts Cu's and Ag's filled d levels too high, so such a compound's gap is typically 1 to 2 eV too narrow, and can close."], "caution": "Some of these results are doubtful; see the notes after them.", "values": {"refractive_index_at_long_wavelengths": 1.4, "electronic_permittivity": 1.96, "refractive_index_at_589_nm": 1.41, "birefringence_at_long_wavelengths": 0.002, "birefringence_at_589_nm": 0.001, "abbe_number": 110, "onset_of_direct_absorption_at_1_per_μm_eV": 8.19, "onset_above_band_gap_eV": 2.49, "onset_of_direct_absorption_at_10_per_μm_eV": 9.07, "direct_absorption_at_589_nm_per_μm": 0, "efficiency_of_an_ideal_solar_cell_0.5_μm_thick_by_direct_absorption_percent": 0.0}, "structure": {"cell": {"a": 6.997, "c": 17.165}, "sites": [["K", "6c", 0, 0, 0.3771], ["Ag", "3a", 0, 0, 0], ["Al", "9d", 0.5, 0, 0.5], ["F", "18h", 0.1261, 0.8739, 0.1574], ["F", "18h", 0.1508, 0.8492, 0.7316]], "relaxed_in": "r²SCAN", "starting_structure": "a calculated one from the Alexandria database"}, "ground_state": {"method": "r²SCAN", "program": "dft", "energy_above_hull_meV_per_atom": 11, "magnetic_order": "none"}, "notes_on_the_results": {"notes": ["Every transition is moved up by 1.51 eV, which makes the least direct gap 5.73 eV, as in HSE06. The band gap in HSE06 is 5.70 eV, and without phonons nothing is absorbed between the two.", "The transition across r²SCAN's least direct gap, at Γ, is forbidden or nearly so: its Kane energy 2|p|²/m is under 0.01 eV. The first transition at that point whose mean Kane energy is 1 eV or more lies 2.86 eV higher.", "Direct absorption that is under 1 per μm, but can still matter in a thick piece, begins at the least direct gap of 5.73 eV.", "Some polarisation reaches 1 per μm at 8.16 eV, and at 8.27 eV all of them do, a spread of 0.11 eV. By axis, it is first reached at 8.16 eV across c and 8.27 eV along c.", "Up to 13 eV, the mean ε₂, smoothed by 0.1 eV, has a peak of 0.88 at 9.9 eV.", "Spin–orbit coupling, which is left out, narrows the least direct gap by 0.12 eV, and may move the onsets by as much."]}, "run_times": {"this_property": ["HSE06 single point with band energies (18 atoms, 3×3×3 k-mesh, bands at 3 k-points): 29 s on 16 vCPUs (Intel Xeon).", "r²SCAN single point with independent-particle optics (18 atoms, 4×4×4 k-mesh, 118 bands, k·p interpolation between the k-points): 47 s on 4 vCPUs (Intel Xeon).", "r²SCAN single point with independent-particle optics (18 atoms, 4×4×4 k-mesh, 1 k-point for the optics, 31 empty bands): 19 s on 4 vCPUs (Intel Xeon).", "Together these used 12 vCPU-minutes."]}}